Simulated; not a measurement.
{"formula": "YVSbO6", "space_group": "Cc", "property": "refractive index and optical absorption", "method": {"name": "r²SCAN+U by independent particles, moved to HSE06's gap, without excitons, local fields, phonons or spin–orbit coupling", "program": "dft", "known_error": "We have no test on magnets, and in our tests on 54 other crystals with direct gaps over 1.2 eV, it missed the refractive index measured below the gap by 3% on average."}, "notes": ["The onsets share the error of HSE06's gap. In our tests on seven magnetic oxides of Ti or V, HSE06's gap was 0.9 to 2.2 eV wider than the measured one.", "Coordinates of k are in the reciprocal axes of the conventional cell.", "The remaining notes are on the crystal's structure and ground state.", "r²SCAN+U can choose the wrong magnetic order, or give one to a crystal that really has none.", "A U can give moments to a compound with one d electron that really has none, as it does the metal SrVO₃, and VO₂, whose ions really pair.", "With a U, an order of the d orbitals can distort a crystal far more than it really does."], "caution": "Some of these results are doubtful; see the notes after them.", "values": {"refractive_index_at_long_wavelengths": 2.02, "electronic_permittivity": 4.09, "refractive_index_at_589_nm": 2.09, "refractive_index_at_589_nm_by_polarisation": {"at 10° from c": 1.99, "along b": 2.13, "nearly perpendicular to the bc plane": 2.14}, "birefringence_at_long_wavelengths": 0.117, "birefringence_at_589_nm": 0.148, "abbe_number": 16, "onset_of_direct_absorption_at_1_per_μm_eV": 3.0, "onset_above_band_gap_eV": 0.16, "onset_of_direct_absorption_at_10_per_μm_eV": 3.06, "direct_absorption_at_589_nm_per_μm": 0, "efficiency_of_an_ideal_solar_cell_0.5_μm_thick_by_direct_absorption_percent": 3.2}, "structure": {"cell": {"a": 5.175, "b": 8.843, "c": 9.722, "beta": 90.5}, "sites": [["Y", "4a", 0, 0.0026, 0], ["V", "4a", 0.0013, 0.3305, 0.2498], ["Sb", "4a", 0.4924, 0.1678, 0.2502], ["O", "4a", 0.1281, 0.4928, 0.3582], ["O", "4a", 0.1721, 0.1825, 0.3616], ["O", "4a", 0.1729, 0.1799, 0.8613], ["O", "4a", 0.3052, 0.322, 0.1392], ["O", "4a", 0.3187, 0.3134, 0.6423], ["O", "4a", 0.3525, 0.0019, 0.1381]], "relaxed_in": "r²SCAN+U (U = 1 eV on V)", "starting_structure": "a calculated one from the Alexandria database"}, "ground_state": {"method": "r²SCAN+U", "program": "dft", "energy_above_hull_meV_per_atom": 66, "magnetic_order": "ferromagnetic", "kind_of_order_is_decided_in_this_method": false}, "notes_on_the_results": {"notes": ["Every transition is moved up by 1.63 eV, which makes the least direct gap 3.00 eV, as in HSE06. The band gap in HSE06 is 2.85 eV, and without phonons nothing is absorbed between the two.", "The transition across r²SCAN+U's least direct gap, at a point near k = (0.29, 0.29, −0.46), is weak: its Kane energy 2|p|²/m is 0.06 eV, as a mean over polarisations. No transition at that point up to 3.0 eV higher has a mean Kane energy of 1 eV. But absorption is strong just above that gap, so the transition across the least direct gap doesn't describe the edge.", "The polarisations' onsets lie close together: their spread, from where one reaches 1 per μm to where all do, is 0.03 eV.", "Up to 10 eV, the mean ε₂, smoothed by 0.1 eV, has peaks of 1.4 at 3.1 eV, 2.8 at 5.5 eV and 5.4 at 9.2 eV.", "Sunlight (AM1.5G) offers 2.8 mA/cm² above the band gap of 2.85 eV, of which a film 500 nm thick on a mirror, with no reflection at its front, absorbs 1.4 by direct transitions. With only the radiative loss of a perfect absorber with that gap, a film's efficiency would be 3.2%. That is as uncertain as the absorption near the edge.", "The shift exceeds the gap that it corrects, so the strength of the absorption near the edge is uncertain. Where that absorption is strong, the index is uncertain too, even at long wavelengths. In a magnet one shift for all transitions is crude, and those within an ion's own shell, which colour many such crystals, are missing. If p, d or f levels of Sb form a band edge, spin–orbit coupling mixes them, which can brighten a weak or forbidden transition, though not one that parity forbids.", "The remaining notes are on the crystal's structure and ground state.", "The crystal's relaxation began in space group P-31c with 18 atoms in the primitive cell, and didn't keep that symmetry.", "The magnetic order is undecided, since the lowest states are too close to rank with confidence."]}, "run_times": {"this_property": ["HSE06 single point with band energies (18 atoms, 32 k-points, bands at 5 k-points, spin-polarised): 65 s on 16 vCPUs (AMD EPYC).", "r²SCAN+U single point with independent-particle optics (18 atoms, 196 k-points, 98-point k-mesh for the optics, 147 bands, k·p interpolation between the k-points, spin-polarised): 72 s on 16 vCPUs (AMD EPYC).", "r²SCAN+U single point with independent-particle optics (18 atoms, 196 k-points, 1 k-point for the optics, 43 empty bands, spin-polarised): 83 s on 16 vCPUs (AMD EPYC).", "Together these used 59 vCPU-minutes."]}}